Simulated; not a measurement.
{"formula": "Cs2O2", "space_group": "Immm", "property": "lattice thermal conductivity", "of": {"temperature_K": 300}, "method": {"name": "the phonons' Boltzmann equation by relaxation times, with three-phonon and isotope scattering, and wave-like tunnelling between branches, on forces from r²SCAN+rVV10", "program": "The DFT code and phono3py 4.13, with our own scripts for the force constants", "known_error": "In our tests near 300 K, some in PBEsol, crystals that were too anharmonic for this method or had imaginary modes came out at 0.3 to 4 times the measured value."}, "notes": ["Wavevectors q are in the reciprocal axes of the conventional cell.", "The remaining notes are on the crystal's structure and ground state.", "The gap in r²SCAN+rVV10 is typically 20 to 30% too narrow, by our tests."], "caution": "Some of these results are doubtful; see the notes after them.", "structure": {"cell": {"a": 4.258, "b": 6.384, "c": 7.483}, "sites": [["Cs", "4i", 0, 0, 0.2517], ["O", "4g", 0, 0.383, 0]], "relaxed_in": "r²SCAN+rVV10", "starting_structure": "a measured one from the Crystallography Open Database"}, "values": {"conductivity_W_per_m_K": null}, "ground_state": {"method": "r²SCAN+rVV10", "program": "dft", "energy_above_hull_meV_per_atom": 0, "magnetic_order": "none"}, "notes_on_the_results": {"notes": ["The conductivity isn't settled, since the fitted force constants give imaginary phonons, among them a long sound wave of 3i cm⁻¹ at q = (0, 2/11, 0) (in the Brillouin zone of Immm), moving the atoms mostly along c, with 90% of its kinetic energy on Cs and 10% on O, which may be the fit's error or a real instability.", "With the imaginary modes simply left out, phono3py gives 2.0 W/(m K) at 300 K, as a mean over directions, with principal values from 1.5 to 2.3. That is by relaxation times and tunnelling, and without four-phonon scattering. It may be far off, and counts as no value. In our test in DFT, five real crystals with modes of up to 110i cm⁻¹ came out at 0.3 to 1.9 times their measured conductivities.", "A separate calculation of its harmonic spectrum, by frozen waves, found no imaginary mode at its own wavevectors."]}, "run_times": {"this_property": ["Drawing of randomly displaced supercells: 1 s on 4 vCPUs (Intel Xeon).", "r²SCAN+rVV10 single point, 112 runs: from 6 s (16 atoms, 2×2×2 k-mesh) to 23 s (32 atoms, 6 k-points) on 4 vCPUs (AMD EPYC), summing to 23 min.", "r²SCAN+rVV10 single point, 20 runs (32 atoms): from 7 s (2×2×2 k-mesh) to 13 s (16 k-points) on 16 vCPUs (AMD EPYC), summing to 2.8 min.", "r²SCAN DFPT permittivity and Born charges with their ground state (4 atoms, 160 k-points, further k-points of its own for the field's response): 12 s on 4 vCPUs (AMD EPYC).", "phono3py, harmonic phonons, after a fit of force constants to given forces (4 atoms, 4,114 q-points): 12 s on 16 vCPUs (AMD EPYC).", "phono3py, phonon Boltzmann transport by relaxation times with three-phonon scattering, after a fit of force constants to given forces (4 atoms, 4,114 q-points): 5.2 min on 16 vCPUs (Intel Xeon).", "Together these used 3.8 vCPU-hours."]}}